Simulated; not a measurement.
{"formula": "AgCu4(AsO4)3", "space_group": "C2/c", "property": "refractive index and optical absorption", "method": {"name": "r²SCAN by independent particles, moved to HSE06's gap, without excitons, local fields, phonons or spin–orbit coupling", "program": "dft", "known_error": "We have no test on magnets, and in our tests on 54 other crystals with direct gaps over 1.2 eV, it missed the refractive index measured below the gap by 3% on average."}, "notes": ["The onsets share the error of HSE06's gap. In our tests on nine magnetic oxides of copper, HSE06's gap was always wider than the measured one, by 1.4 eV on average.", "The remaining notes are on the crystal's structure and ground state.", "r²SCAN can choose the wrong magnetic order, or give one to a crystal that really has none."], "caution": "Some of these results are doubtful; see the notes after them.", "structure": {"cell": {"a": 12.092, "b": 12.411, "c": 7.36, "beta": 118.47}, "sites": [["Ag", "4e", 0, 0.0111, 0.25], ["Cu", "4e", 0, 0.4949, 0.25], ["Cu", "4e", 0, 0.7351, 0.25], ["Cu", "8f", 0.221, 0.1569, 0.6391], ["As", "4e", 0, 0.2756, 0.25], ["As", "8f", 0.2276, 0.1188, 0.1198], ["O", "8f", 0.0446, 0.202, 0.4649], ["O", "8f", 0.1034, 0.3767, 0.2596], ["O", "8f", 0.1171, 0.3886, 0.8249], ["O", "8f", 0.145, 0.1682, 0.8769], ["O", "8f", 0.1692, 0.005, 0.6185], ["O", "8f", 0.2218, 0.1936, 0.3064]], "relaxed_in": "r²SCAN", "starting_structure": "a measured one from the Crystallography Open Database"}, "values": {"refractive_index_at_long_wavelengths": 1.96, "electronic_permittivity": 3.85, "refractive_index_at_589_nm": 2.03, "refractive_index_at_589_nm_by_polarisation": {"at 7° from c": 1.87, "nearly perpendicular to the bc plane": 2.09, "along b": 2.13}, "birefringence_at_long_wavelengths": 0.211, "birefringence_at_589_nm": 0.261, "abbe_number": 16, "onset_of_direct_absorption_at_1_per_μm_eV": 3.41, "onset_above_band_gap_eV": 0.06, "onset_of_direct_absorption_at_10_per_μm_eV": 3.55, "direct_absorption_at_589_nm_per_μm": 0, "efficiency_of_an_ideal_solar_cell_0.5_μm_thick_by_direct_absorption_percent": 1.7}, "ground_state": {"method": "r²SCAN", "program": "dft", "energy_above_hull_meV_per_atom": 0, "magnetic_order": "antiferromagnetic"}, "notes_on_the_results": {"notes": ["Every transition is moved up by 2.17 eV, which makes the least direct gap 3.35 eV, as in HSE06. That is also its band gap.", "The transition across r²SCAN's least direct gap is forbidden or nearly so: its Kane energy 2|p|²/m is under 0.01 eV. No transition at that point up to 3.0 eV higher has a mean Kane energy of 1 eV.", "The polarisations' onsets lie close together: their spread, from where one reaches 1 per μm to where all do, is 0.05 eV.", "Up to 10 eV, the mean ε₂, smoothed, has peaks of 3.0 at 4.1 eV and 2.4 at 7.5 eV.", "The shift exceeds the gap that it corrects, so the strength of the absorption near the edge is uncertain. Where that absorption is strong, the index is uncertain too, even at long wavelengths. In a magnet one shift for all transitions is crude, and those within an ion's own shell, which colour many such crystals, are missing. Local fields, which are strong in a molecule or a molecular ion, would lower the index most along its bonds, and can halve the birefringence.", "The remaining notes are on the crystal's structure and ground state.", "Without a U, the gap in r²SCAN of a compound with moments on an open d shell can be several times too narrow."]}, "run_times": {"this_property": ["HSE06 single point with band energies (80 atoms, 4 k-points, bands at 2 k-points, spin-polarised): 2.0 min on 32 vCPUs (AMD EPYC).", "r²SCAN single point with independent-particle optics (80 atoms, 40 k-points, 217 empty bands, spin-polarised): 2.1 h on 32 vCPUs (AMD EPYC).", "r²SCAN single point with independent-particle optics (80 atoms, 40 k-points, 1 k-point for the optics, 99 empty bands, spin-polarised): 4.9 min on 16 vCPUs (AMD EPYC).", "Together these used 70 vCPU-hours."]}}